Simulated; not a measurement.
{"formula": "Cs2NaCl3", "space_group": "Cmcm", "property": "effective masses", "method": {"name": "r²SCAN+rVV10 without spin–orbit coupling or phonons, as the bare bands' conductivity masses, averaged over each edge's carriers at 300 K", "program": "The DFT code and BoltzTraP2 26.3.1", "known_error": "In our tests against HSE06 with spin–orbit coupling, r²SCAN's mean masses were 8% off for the electrons of 12 semiconductors and 13% off for the holes of nine, which were mostly too light."}, "notes": ["A carrier's mass is the harmonic mean over directions.", "The distance to the next band is the least at one k-point, among the states within 0.1 eV of the edge.", "Values are capped at 50 mₑ. A heavier mass is only rough, and the interpolation's noise can make it far too light.", "Coordinates of k are in the reciprocal axes of the conventional cell.", "The remaining notes are on the crystal's structure and ground state.", "The gap of a halide in r²SCAN+rVV10 is typically 25 to 35% too narrow, by our tests."], "structure": {"cell": {"a": 4.316, "b": 23.849, "c": 7.836}, "sites": [["Cs", "4c", 0, 0.0045, 0.25], ["Cs", "4c", 0, 0.8301, 0.25], ["Na", "4c", 0, 0.6546, 0.25], ["Cl", "4c", 0, 0.2176, 0.25], ["Cl", "8f", 0, 0.4164, 0.0086]], "relaxed_in": "r²SCAN+rVV10", "starting_structure": "a calculated one from the Alexandria database"}, "values": {"electron_mass_mₑ": 0.45, "electron_masses_by_direction_mₑ": {"along c": 0.41, "along a": 0.46, "along b": 0.48}, "electron_density_of_states_mass_mₑ": 0.44, "effective_density_of_conduction_states_at_300_K_per_cm3": 7.3e+18, "conduction_bottom_at": "Γ", "distance_to_the_next_conduction_band_eV": 0.64, "hole_mass_mₑ": 2.7, "hole_masses_by_direction_mₑ": {"along c": 0.99, "along a": 11, "along b": "over 50"}, "hole_density_of_states_mass_mₑ": 4.9, "effective_density_of_valence_states_at_300_K_per_cm3": 2.7e+20, "valence_top_at": "zone-boundary point k = (0, 1, 0)", "distance_to_the_next_valence_band_eV": 0.0}, "ground_state": {"method": "r²SCAN+rVV10", "program": "dft", "energy_above_hull_meV_per_atom": 50, "magnetic_order": "none"}, "notes_on_the_results": {"notes": ["The valence band comes within 0.02 eV of its top at Γ too.", "Holes, whose edge lies at the zone-boundary point k = (0, 1, 0): 0.99 mₑ along c, 10.8 along a and 300 along b, with a harmonic mean of 2.71. Their band comes within 0.02 eV of that edge at Γ, where the gap counts as direct. Their density-of-states mass, with all bands and valleys, is 4.87 mₑ. At the edge's own wavevector, the next band lies 0.09 eV lower. Among the states within 0.1 eV of the edge, that vertical distance falls to zero."]}, "run_times": {"this_property": ["r²SCAN+rVV10 single point with band energies, 6 runs (12 atoms, 36 k-points): from 8 s (bands at 27 k-points) to 25 s (bands at 320 k-points) on 16 vCPUs (Intel Xeon), summing to 92 s.", "BoltzTraP2, band interpolation and Boltzmann transport (12 atoms, 11 bands, 338 irreducible k-points): 13 s on 4 vCPUs (AMD EPYC).", "Together these used 25 vCPU-minutes."]}}